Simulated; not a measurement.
{"formula": "Mg2GeO4", "space_group": "Pnma", "property": "orbital make-up of the electronic states", "method": {"name": "r²SCAN, with Löwdin's projections of the states", "program": "our DFT code", "known_error": "In our tests on 61 crystals, our DFT code and VASP agreed within 0.05 eV on a centre and 1 point on a share nine times in ten, but another choice of orbitals often changes a share by 10 to 60% of itself, and typically moves a centre by 0.1 eV, or by 0.3 for an early metal's d and 0.7 for a metal's p."}, "notes": ["Our DFT code projects the states on free atoms' orbitals, made orthogonal by Löwdin's method, and our own script averages over energy, so counts and shares are approximate.", "A shell's centre is the mean energy of the middle 80% of its filled states, over all its element's atoms, and its marks are the means around their 10% and 90% points. Its count includes its share of the bonds, so a formally empty shell has one too.", "What a shell has below the lowest energy that is counted, as in the 2s bands of N, O and F, is left out, so its count can be short.", "Energies are from the valence-band top, and states are counted down to −12 eV, or −17 for Ge 4s. A shell may have gaps between its marks, so its centre is a mean and needn't be a level. Weight in a distant band can pull a mark far out, and the centre too.", "The shares of the highest filled and the lowest empty state are means over any states that are degenerate with them. Those within 0.3 eV can differ, since a flatter band nearby can outweigh that state.", "The remaining notes are on the crystal's structure and ground state.", "A real form can lie above another if it is made at high pressure or temperature. DFT can also misrank two forms, as r²SCAN puts rutile above anatase, and hcp Co above bcc.", "The gap in r²SCAN is typically 20 to 30% too narrow, by our tests."], "caution": "Some of these results are doubtful; see the notes after them.", "values": {"filled_shells": {"Ge 4s": {"electrons_per_atom": 0.5, "centre_eV": -6.38, "lower_mark_eV": -6.6, "upper_mark_eV": -5.6}, "Ge 4p": {"electrons_per_atom": 1.0, "centre_eV": -3.59, "lower_mark_eV": -4.6, "upper_mark_eV": -2.2}, "O 2p": {"electrons_per_atom": 5.2, "centre_eV": -1.93, "lower_mark_eV": -4.6, "upper_mark_eV": -0.5}}, "shares_within_0.3_eV_of_the_valence_band_top_percent": {"O 2p": 98, "the rest": 2}, "shares_within_0.3_eV_of_the_conduction_band_bottom_percent": {"Ge 4s": 19, "O 2p": 14, "Ge 4p": 2, "the rest": 65}, "shares_of_the_highest_filled_state_percent": {"O 2p": 99, "the rest": 1}, "shares_of_the_lowest_empty_state_percent": {"Ge 4s": 19, "O 2p": 11, "Ge 4p": 2, "the rest": 69}}, "structure": {"cell": {"a": 10.293, "b": 6.023, "c": 4.913}, "sites": [["Mg", "4a", 0, 0, 0], ["Mg", "4c", 0.2243, 0.25, 0.4928], ["Ge", "4c", 0.4053, 0.25, 0.9356], ["O", "4c", 0.06, 0.25, 0.7292], ["O", "4c", 0.4082, 0.25, 0.2883], ["O", "8d", 0.1647, 0.521, 0.2661]], "relaxed_in": "r²SCAN", "starting_structure": "a calculated one from the Materials Project"}, "ground_state": {"method": "r²SCAN", "program": "our DFT code", "energy_above_hull_meV_per_atom": 18, "magnetic_order": "none"}, "notes_on_the_results": {"notes": ["The rest of the states lies in shells that aren't named, such as most elements' outer s, or in no orbital, as between the atoms. At the conduction-band bottom it is so large that the named shells are a poor description. Most metals' empty p shells aren't projected on, so their neighbours' counts and shares take in part of that weight.", "The remaining notes are on the crystal's structure and ground state.", "The crystal lies 18 meV per atom above another structure of this formula, a measured one (COD 9010486) in space group Fd-3m."]}, "run_times": {"this_property": ["Our DFT code, r²SCAN single point with density of states (28 atoms, 60 k-points, 594-point k-mesh for the density of states): 24 s on 16 vCPUs (AMD EPYC)."]}}